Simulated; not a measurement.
{"material": "amorphous Si₀.₈Sc₀.₂O₁.₆₃N₀.₁₈ on monolayer WS₂", "family": "amorphous insulators on monolayer channels", "design": {"channel": "WS2", "host": "Si", "guest": "Sc", "share": 0.2, "nitrogen": 0.1}, "what": "one periodic stack of amorphous Si₀.₈Sc₀.₂O₁.₆₃N₀.₁₈ and monolayer WS₂, with two interfaces", "formula": "Sc9W12H8N9O76S24Si36", "method": "A stack is periodic, with one perfect trigonal prismatic sheet of 12 formula units between the two faces of a film of the insulator. The film was melted and quenched alone by the learned potential PET-MAD, with every mass set to 25 u, and four hydrogens on each face, which extra anions balance (two H₂O in an oxide). Restraints kept it within 21 Å, the anions apart, and each hydrogen on an anion near its face. That potential, with D3's dispersion, laid the sheet on the film and set the stack's height. Then r²SCAN+rVV10 relaxed its atoms for up to about eight steps at Γ, and r²SCAN at one other k-point lined up the sheet and the film's middle by the potentials at their atoms. The insulator's edges are medians over 6 cells of the glass alone, which PET-MAD quenched and r²SCAN relaxed. They are from PBE0 with 1/ε∞ of exact exchange, in one snapshot of PET-MAD's zero-point and 300 K vibrations. The sheet is cut from the 2H crystal, as r²SCAN+rVV10 relaxes that. Its edges are the free sheet's in HSE06, each moved as spin–orbit coupling moves r²SCAN's. The code is our DFT code, but for the crystal, the spin–orbit shifts and the glass's ε∞, which are VASP's.", "check_against_measurements": {"summary": "This method failed its check, against 20 barriers for holes by photoemission on MoS₂ and WS₂ of one or more layers. A change of insulator was 1.31 eV off (root mean square), where 0.5 was allowed and predicting no change gives 1.28. The values were 1.0 eV off, and the worst, one each of TiO₂ and ZnO, 2.5 eV. Three changes of channel on silica were 0.95 eV off, against 0.57. Six conduction edges by internal photoemission were from 0.4 eV too low to 1.4 eV too high. These figures are from before hydrogen was tethered to the anions in the melt. The channel's gap, which the barrier for electrons subtracts, is unchecked, as are the density, the permittivity and the bonds.", "properties": {}}, "caveats": ["The barriers rest on the dipoles of the film's faces, which the potential and the assumed amount of hydrogen set, and the standard errors leave that out. The potential feels no long-range field, and nothing keeps a film unpolarised. So a stack's barriers are for the film's middle, between faces whose own can differ by 2 eV. An insulator that is grown on a sheet may meet it quite differently, and its screening of the sheet's gap isn't included.", "A stack has a gap if r²SCAN gives it over 0.3 eV at its one k-point. The others are averaged in, and the mean is unsound if they are the majority.", "By our own rule, a cell is partly crystallised if its cations' strongest Bragg peak is over half a perfect crystal's. Glassy ones have 0.15 to 0.4 of it, and some lie between.", "The hybrid's gaps of these glasses can miss those of real films by about 2 eV either way. Silica's is 9.9 eV against a measured 8.9 (Afanas'ev and Stesmans, 2000).", "The quick quench leaves defects in some films, such as molecules of water, or silicon with under four anions."], "against_photoemission": "This very pair wasn't compared. In the check's SiO₂ on monolayer WS₂, the barrier for holes is 0.97 eV above one group's measured value. In the check's SiO₂ on multilayer WS₂, the insulator's conduction edge over the channel's valence edge is 0.59 eV above one group's measured value, and the barrier for holes is 0.85 eV above one group's measured value. Nitrogen moves the valence edge, and this design may miss by another amount.", "this_stack": {"electron_barrier_ev": 2.536, "hole_barrier_ev": 2.789, "r2scan_gap_at_one_k_point_ev": 2.456}, "mean_of_all_stacks": {"electron_barrier_ev": 2.322, "hole_barrier_ev": 3.002, "percent_with_a_gap": 93.75}, "partly_crystallised": false, "strongest_bragg_peak_of_the_cations": 0.198, "closest_pair_across_without_hydrogen": {"atoms": "S–O", "angstrom": 3.11}, "hydrogens_on_no_anion": 0, "oxygens_with_two_or_more_hydrogens": 1, "silicons_with_under_four_anions": 1, "quench_ps": 13.8, "structure_from_learned_potential": {"lattice_angstrom": [[10.97, 0.0, 0.0], [-5.485, 9.5, 0.0], [0.0, 0.0, 26.743]], "sites_fractional": [["W", 0.1715, 0.675, 0.0536], ["S", 0.8388, 0.3404, 0.9953], ["S", 0.8367, 0.3414, 0.1124], ["W", 0.3381, 0.0078, 0.0533], ["S", 0.005, 0.6735, 0.9944], ["S", 0.0041, 0.6754, 0.1114], ["W", 0.1714, 0.1747, 0.054], ["S", 0.8383, 0.8421, 0.994], ["S", 0.8382, 0.8406, 0.1091], ["W", 0.3389, 0.5083, 0.054], ["S", 0.0061, 0.1775, 0.9963], ["S", 0.0033, 0.1728, 0.1125], ["W", 0.5049, 0.8414, 0.0529], ["S", 0.1714, 0.5069, 0.9965], ["S", 0.1722, 0.5093, 0.1126], ["W", 0.5048, 0.341, 0.0537], ["S", 0.172, 0.0093, 0.9947], ["S", 0.1701, 0.0062, 0.1116], ["W", 0.6703, 0.6733, 0.0523], ["S", 0.3379, 0.3413, 0.9955], ["S", 0.3385, 0.3416, 0.1124], ["W", 0.8379, 0.0089, 0.0528], ["S", 0.5036, 0.6741, 0.9944], ["S", 0.5065, 0.6762, 0.1115], ["W", 0.671, 0.1741, 0.0536], ["S", 0.3374, 0.841, 0.9948], ["S", 0.3386, 0.8418, 0.1117], ["W", 0.8378, 0.5074, 0.0532], ["S", 0.5048, 0.1746, 0.9951], ["S", 0.5041, 0.1741, 0.1121], ["W", 0.0056, 0.841, 0.0522], ["S", 0.671, 0.5065, 0.9945], ["S", 0.6718, 0.509, 0.1115], ["W", 0.0043, 0.3413, 0.0548], ["S", 0.6718, 0.0087, 0.9946], ["S", 0.6718, 0.0075, 0.1116], ["O", 0.2741, 0.5346, 0.587], ["O", 0.9823, 0.6525, 0.8353], ["Si", 0.4306, 0.0655, 0.355], ["Si", 0.2605, 0.8418, 0.6961], ["O", 0.27, 0.2309, 0.683], ["Si", 0.1493, 0.0187, 0.3611], ["Sc", 0.4168, 0.5238, 0.4602], ["O", 0.9691, 0.2268, 0.3646], ["N", 0.8121, 0.0311, 0.8034], ["Sc", 0.7901, 0.6145, 0.4596], ["O", 0.8511, 0.2107, 0.7288], ["N", 0.1256, 0.5218, 0.8776], ["O", 0.1852, 0.7208, 0.4111], ["O", 0.7872, 0.6804, 0.3091], ["O", 0.2324, 0.1709, 0.3359], ["Si", 0.7927, 0.3482, 0.4074], ["O", 0.9664, 0.4651, 0.4075], ["Si", 0.0119, 0.2489, 0.5385], ["O", 0.8778, 0.5656, 0.5129], ["O", 0.3071, 0.9613, 0.5716], ["Si", 0.8427, 0.3488, 0.7456], ["Si", 0.9759, 0.597, 0.6656], ["N", 0.7034, 0.4283, 0.4212], ["N", 0.0287, 0.1051, 0.7231], ["O", 0.1722, 0.0559, 0.5985], ["Si", 0.2499, 0.2853, 0.2942], ["N", 0.6755, 0.8984, 0.5258], ["O", 0.7951, 0.22, 0.4371], ["Si", 0.8373, 0.7152, 0.7285], ["O", 0.5851, 0.7485, 0.2966], ["O", 0.4485, 0.0277, 0.8183], ["Si", 0.6178, 0.4116, 0.7515], ["Si", 0.5024, 0.8533, 0.6333], ["O", 0.5511, 0.3973, 0.6959], ["O", 0.1703, 0.5505, 0.3397], ["O", 0.1641, 0.9204, 0.8348], ["O", 0.9513, 0.5513, 0.6078], ["O", 0.6515, 0.3423, 0.2452], ["Si", 0.767, 0.0022, 0.5771], ["O", 0.3692, 0.519, 0.8373], ["Si", 0.3073, 0.0429, 0.6226], ["O", 0.4073, 0.7592, 0.867], ["O", 0.9009, 0.69, 0.6774], ["O", 0.8496, 0.1637, 0.5572], ["O", 0.5423, 0.8353, 0.7578], ["N", 0.1207, 0.2643, 0.5854], ["O", 0.4131, 0.8965, 0.6705], ["O", 0.7175, 0.9234, 0.4219], ["Si", 0.4265, 0.3156, 0.6567], ["O", 0.5683, 0.3851, 0.3289], ["O", 0.9108, 0.728, 0.4045], ["O", 0.0206, 0.1521, 0.4871], ["O", 0.9705, 0.8145, 0.7635], ["Si", 0.0004, 0.8065, 0.8228], ["Si", 0.3969, 0.4554, 0.7867], ["Si", 0.0823, 0.6006, 0.3742], ["Si", 0.2846, 0.6035, 0.8469], ["O", 0.465, 0.5719, 0.7428], ["O", 0.7508, 0.5671, 0.7579], ["O", 0.6708, 0.8824, 0.8747], ["O", 0.4719, 0.187, 0.3962], ["Si", 0.9005, 0.1084, 0.7538], ["O", 0.4092, 0.407, 0.6142], ["Sc", 0.8085, 0.4102, 0.2924], ["O", 0.3491, 0.4075, 0.5197], ["N", 0.3695, 0.2881, 0.2526], ["O", 0.0463, 0.3845, 0.5064], ["O", 0.9065, 0.4579, 0.7], ["O", 0.8142, 0.0519, 0.3048], ["O", 0.9319, 0.412, 0.7967], ["O", 0.3831, 0.6857, 0.4978], ["Si", 0.2887, 0.3968, 0.575], ["Si", 0.8324, 0.9513, 0.8556], ["Si", 0.1561, 0.9435, 0.5533], ["O", 0.2605, 0.9624, 0.3637], ["N", 0.4244, 0.807, 0.5769], ["Si", 0.2891, 0.6577, 0.5522], ["O", 0.5205, 0.7362, 0.6642], ["Sc", 0.0229, 0.3122, 0.437], ["Si", 0.2874, 0.5192, 0.365], ["O", 0.503, 0.3924, 0.7935], ["Si", 0.5482, 0.3577, 0.3902], ["O", 0.6793, 0.3047, 0.7559], ["O", 0.3204, 0.4395, 0.3208], ["O", 0.0238, 0.7936, 0.5644], ["O", 0.6382, 0.6759, 0.4686], ["Si", 0.2002, 0.1827, 0.7398], ["O", 0.0853, 0.0397, 0.4123], ["O", 0.9184, 0.3258, 0.2752], ["Si", 0.5644, 0.7319, 0.7221], ["O", 0.2772, 0.107, 0.7665], ["Sc", 0.7381, 0.078, 0.3781], ["N", 0.9639, 0.0783, 0.8906], ["Sc", 0.0489, 0.1103, 0.6389], ["O", 0.2235, 0.4322, 0.4168], ["Sc", 0.3893, 0.816, 0.4192], ["Sc", 0.8145, 0.8711, 0.2849], ["O", 0.0911, 0.2317, 0.2749], ["Si", 0.5048, 0.8578, 0.5202], ["O", 0.1438, 0.686, 0.6782], ["Si", 0.9945, 0.6328, 0.5545], ["Si", 0.2983, 0.9863, 0.7957], ["O", 0.1582, 0.008, 0.5], ["O", 0.8808, 0.9731, 0.6041], ["O", 0.2628, 0.862, 0.7547], ["Si", 0.0476, 0.5505, 0.8265], ["O", 0.7455, 0.2777, 0.3513], ["O", 0.8885, 0.8776, 0.4811], ["O", 0.4468, 0.1901, 0.6322], ["O", 0.4584, 0.4203, 0.4125], ["O", 0.6542, 0.9888, 0.6199], ["O", 0.2025, 0.6176, 0.7975], ["O", 0.8864, 0.834, 0.8515], ["O", 0.1494, 0.6605, 0.5386], ["O", 0.5079, 0.9749, 0.3677], ["O", 0.4203, 0.6638, 0.3865], ["O", 0.7308, 0.774, 0.7194], ["O", 0.2444, 0.3268, 0.7705], ["O", 0.2236, 0.9547, 0.6712], ["Sc", 0.5763, 0.9404, 0.819], ["O", 0.4603, 0.1241, 0.2983], ["Si", 0.0375, 0.0186, 0.4694], ["Si", 0.9512, 0.2157, 0.3035], ["O", 0.014, 0.8999, 0.3281], ["O", 0.9854, 0.6257, 0.3315], ["Si", 0.9174, 0.7285, 0.3455], ["Si", 0.5114, 0.2844, 0.2783], ["O", 0.8707, 0.9001, 0.2197], ["O", 0.4738, 0.9408, 0.4781], ["Si", 0.7272, 0.8481, 0.4724], ["H", 0.3792, 0.3277, 0.2177], ["H", 0.8789, 0.8807, 0.1853], ["H", 0.5683, 0.6551, 0.3049], ["H", 0.5327, 0.7656, 0.3223], ["H", 0.4901, 0.764, 0.8838], ["H", 0.0996, 0.5024, 0.914], ["H", 0.0389, 0.0652, 0.9071], ["H", 0.9873, 0.1793, 0.8901]]}, "structure_after_r2scan": {"lattice_angstrom": [[10.97, 0.0, 0.0], [-5.485, 9.5, 0.0], [0.0, 0.0, 26.743]], "sites_fractional": [["W", 0.2471, 0.7385, 0.0511], ["S", 0.9134, 0.4047, 0.9927], ["S", 0.913, 0.4049, 0.1099], ["W", 0.4137, 0.0717, 0.051], ["S", 0.0804, 0.7376, 0.9921], ["S", 0.0803, 0.7384, 0.1097], ["W", 0.2466, 0.238, 0.0513], ["S", 0.9128, 0.9038, 0.9925], ["S", 0.9145, 0.9052, 0.1083], ["W", 0.4138, 0.5714, 0.0517], ["S", 0.0808, 0.2395, 0.9926], ["S", 0.0796, 0.2378, 0.11], ["W", 0.5803, 0.9048, 0.051], ["S", 0.2482, 0.5718, 0.9931], ["S", 0.2468, 0.572, 0.1102], ["W", 0.5804, 0.4045, 0.0513], ["S", 0.2472, 0.0722, 0.9921], ["S", 0.2468, 0.071, 0.1097], ["W", 0.7459, 0.737, 0.0509], ["S", 0.4136, 0.4049, 0.9928], ["S", 0.4135, 0.4041, 0.1102], ["W", 0.9133, 0.0722, 0.0507], ["S", 0.5791, 0.7371, 0.9925], ["S", 0.5805, 0.7385, 0.1099], ["W", 0.7464, 0.2376, 0.0512], ["S", 0.4137, 0.9049, 0.9923], ["S", 0.4139, 0.9053, 0.1097], ["W", 0.9134, 0.5718, 0.0511], ["S", 0.5804, 0.2383, 0.9924], ["S", 0.58, 0.2375, 0.1099], ["W", 0.0811, 0.9046, 0.0506], ["S", 0.7464, 0.5708, 0.9923], ["S", 0.747, 0.5716, 0.11], ["W", 0.0804, 0.4051, 0.0515], ["S", 0.7464, 0.0714, 0.9921], ["S", 0.7469, 0.0712, 0.1098], ["O", 0.2562, 0.5188, 0.5882], ["O", 0.9661, 0.6346, 0.836], ["Si", 0.4071, 0.0522, 0.356], ["Si", 0.2412, 0.8244, 0.6959], ["O", 0.2532, 0.2125, 0.6833], ["Si", 0.1259, 0.0042, 0.3609], ["Sc", 0.3972, 0.5105, 0.4612], ["O", 0.9495, 0.2141, 0.3656], ["N", 0.7931, 0.0099, 0.8028], ["Sc", 0.7694, 0.6006, 0.4597], ["O", 0.8366, 0.1935, 0.7285], ["N", 0.1086, 0.5003, 0.8771], ["O", 0.1628, 0.7066, 0.4131], ["O", 0.7682, 0.6639, 0.3071], ["O", 0.211, 0.1568, 0.3364], ["Si", 0.7712, 0.3328, 0.4086], ["O", 0.9447, 0.4503, 0.4085], ["Si", 0.9934, 0.2334, 0.54], ["O", 0.8622, 0.5529, 0.5115], ["O", 0.2899, 0.9451, 0.5707], ["Si", 0.827, 0.3312, 0.7449], ["Si", 0.9572, 0.5797, 0.6652], ["N", 0.6823, 0.4137, 0.4217], ["N", 0.0116, 0.0847, 0.7232], ["O", 0.1562, 0.0415, 0.5974], ["Si", 0.2276, 0.2716, 0.2949], ["N", 0.6559, 0.8831, 0.5268], ["O", 0.7752, 0.2051, 0.4381], ["Si", 0.8184, 0.6958, 0.7297], ["O", 0.5577, 0.722, 0.3051], ["O", 0.43, 0.006, 0.8182], ["Si", 0.6007, 0.3914, 0.752], ["Si", 0.4845, 0.836, 0.6348], ["O", 0.5347, 0.3778, 0.6963], ["O", 0.1488, 0.5375, 0.3412], ["O", 0.147, 0.9028, 0.8354], ["O", 0.9308, 0.5354, 0.6072], ["O", 0.6294, 0.3263, 0.246], ["Si", 0.7491, 0.9854, 0.5782], ["O", 0.3539, 0.5005, 0.8372], ["Si", 0.2896, 0.026, 0.6219], ["O", 0.3922, 0.739, 0.8684], ["O", 0.883, 0.6726, 0.6784], ["O", 0.8314, 0.1476, 0.5589], ["O", 0.5203, 0.8103, 0.7599], ["N", 0.1037, 0.2487, 0.5864], ["O", 0.396, 0.8804, 0.6718], ["O", 0.6943, 0.9076, 0.4226], ["Si", 0.4097, 0.2975, 0.6571], ["O", 0.549, 0.3715, 0.3293], ["O", 0.8845, 0.7157, 0.4035], ["O", 0.0022, 0.1369, 0.4883], ["O", 0.9504, 0.7963, 0.765], ["Si", 0.9829, 0.7889, 0.8242], ["Si", 0.3789, 0.4342, 0.7869], ["Si", 0.0604, 0.5868, 0.3759], ["Si", 0.2692, 0.5847, 0.8475], ["O", 0.4455, 0.5485, 0.7423], ["O", 0.7334, 0.547, 0.7588], ["O", 0.6572, 0.8685, 0.8762], ["O", 0.4474, 0.1741, 0.3969], ["Si", 0.8843, 0.0903, 0.754], ["O", 0.3923, 0.3905, 0.6151], ["Sc", 0.7851, 0.3965, 0.2937], ["O", 0.3307, 0.3929, 0.5205], ["N", 0.3487, 0.2772, 0.2534], ["O", 0.0267, 0.3688, 0.508], ["O", 0.8882, 0.439, 0.6988], ["O", 0.7935, 0.0367, 0.3063], ["O", 0.9183, 0.397, 0.7953], ["O", 0.3651, 0.6721, 0.4989], ["Si", 0.2716, 0.3813, 0.5761], ["Si", 0.8182, 0.9372, 0.8563], ["Si", 0.1391, 0.9281, 0.5525], ["O", 0.2369, 0.9474, 0.3647], ["N", 0.4055, 0.7909, 0.5784], ["Si", 0.271, 0.6416, 0.5534], ["O", 0.5007, 0.7173, 0.6653], ["Sc", 0.0016, 0.2974, 0.4382], ["Si", 0.2652, 0.5054, 0.3663], ["O", 0.4852, 0.3713, 0.794], ["Si", 0.5274, 0.345, 0.3906], ["O", 0.6634, 0.2854, 0.7561], ["O", 0.2966, 0.4246, 0.3223], ["O", 0.0065, 0.7789, 0.5644], ["O", 0.618, 0.6618, 0.4691], ["Si", 0.183, 0.1624, 0.7401], ["O", 0.0611, 0.0251, 0.4121], ["O", 0.8957, 0.3118, 0.2772], ["Si", 0.5441, 0.71, 0.7231], ["O", 0.2621, 0.0883, 0.7663], ["Sc", 0.7154, 0.0636, 0.3784], ["N", 0.9527, 0.0712, 0.8883], ["Sc", 0.0325, 0.0935, 0.6394], ["O", 0.203, 0.4215, 0.4187], ["Sc", 0.3679, 0.804, 0.4205], ["Sc", 0.7776, 0.8483, 0.2847], ["O", 0.0686, 0.2167, 0.2754], ["Si", 0.4854, 0.8445, 0.5218], ["O", 0.1256, 0.6686, 0.6771], ["Si", 0.9765, 0.6179, 0.5541], ["Si", 0.2798, 0.9661, 0.7959], ["O", 0.1394, 0.9905, 0.4988], ["O", 0.8648, 0.9571, 0.6042], ["O", 0.2399, 0.8418, 0.7545], ["Si", 0.0326, 0.5337, 0.8264], ["O", 0.7226, 0.2607, 0.3528], ["O", 0.8683, 0.8633, 0.4817], ["O", 0.4295, 0.1723, 0.632], ["O", 0.4392, 0.4109, 0.4119], ["O", 0.6368, 0.9709, 0.6213], ["O", 0.1889, 0.6033, 0.7984], ["O", 0.8716, 0.8189, 0.8538], ["O", 0.1319, 0.6451, 0.5394], ["O", 0.4857, 0.9635, 0.3695], ["O", 0.3997, 0.6514, 0.3873], ["O", 0.7107, 0.753, 0.7203], ["O", 0.2259, 0.3057, 0.7711], ["O", 0.2043, 0.9367, 0.6702], ["Sc", 0.5595, 0.9212, 0.82], ["O", 0.4355, 0.1098, 0.2993], ["Si", 0.0177, 0.0035, 0.4697], ["Si", 0.9296, 0.2013, 0.3046], ["O", 0.9924, 0.8863, 0.3273], ["O", 0.9651, 0.6124, 0.3329], ["Si", 0.8963, 0.7154, 0.3447], ["Si", 0.4892, 0.2702, 0.2789], ["O", 0.7976, 0.8551, 0.217], ["O", 0.4534, 0.9269, 0.4797], ["Si", 0.7069, 0.8339, 0.473], ["H", 0.364, 0.3264, 0.2201], ["H", 0.8408, 0.8673, 0.1845], ["H", 0.5443, 0.6275, 0.3032], ["H", 0.5103, 0.7191, 0.337], ["H", 0.4765, 0.746, 0.8846], ["H", 0.0782, 0.4723, 0.9128], ["H", 0.0316, 0.0627, 0.9039], ["H", 0.9727, 0.1714, 0.8871]]}, "definitions": "The barrier for holes is the channel's valence edge less the insulator's, and that for electrons is the insulator's conduction edge less the channel's. By our own rule, the glass's valence edge passes over one filled level for every 20 anions, which in oxides usually puts it 0.2 to 0.7 eV under the highest, and with nitrogen can put it further. Its conduction edge passes over up to as many empty levels that are spread over fewer than ten atoms.", "run_times": ["r²SCAN and HSE06 on the channel in our DFT code, 2 runs (3 to 12 atoms): 22 to 28 s each on 16 vCPUs (AMD EPYC, Intel Xeon).", "melt, quench and vibrations of the glass with PET-MAD, 6 runs (115 atoms): 2,435 to 3,350 s each on 4 vCPUs (AMD EPYC).", "r²SCAN relaxation of the glass in our DFT code, 6 runs (115 atoms): 192 to 335 s each on 16 vCPUs (AMD EPYC, Intel Xeon).", "levels of the glass in our DFT code, once with HSE06 and twice with dielectric-dependent PBE0, 6 runs (115 atoms): 290 to 438 s each on 16 vCPUs (AMD EPYC, Intel Xeon).", "melt and quench of the film with PET-MAD, 16 runs (138 atoms): 1,640 to 3,839 s each on 4 vCPUs (AMD EPYC).", "relaxation of the sheet on the film with PET-MAD and D3, 16 runs (174 atoms): 450 to 1,031 s each on 4 vCPUs (AMD EPYC).", "r²SCAN+rVV10 relaxation of the stack in our DFT code, 16 runs (174 atoms): 57 to 226 s each on 16 vCPUs (AMD EPYC, Intel Xeon)."]}